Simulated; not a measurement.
{"formula": "TiVMoCo", "space_group": "F-43m", "property": "Bader charges", "method": {"name": "r²SCAN, with Bader's analysis of the density", "program": "our DFT code", "known_error": "In our tests on over 100 crystals, our DFT code's and VASP's mean charges of an element differed by 0.01 e in the median, and by about 0.3 e at most, in perchlorates, where our DFT code's match a calculation with all the electrons."}, "notes": ["A Bader charge is not an oxidation state: in a salt it's usually smaller, and in an alloy it also counts how the atoms share the space.", "Our own script averages the atoms' charges, and gives any maximum of the density on a bond between two like atoms of a non-metal or metalloid to those atoms.", "Electrons between the atoms, as in an electride, count as an atom's unless the density has a maximum there.", "The remaining notes are on the crystal's structure and ground state.", "r²SCAN puts the magnetic metals Cr, Fe and Co too low in energy beside many of their compounds, so one that has been made can seem unstable, most of all where that element is among its competing phases.", "r²SCAN can give a metal moments that are too large, or that the real one lacks, and can choose the wrong order."], "values": {"mean_charges_e": {"Ti": 1.23, "V": 0.76, "Mo": -0.9, "Co": -1.08}, "mean_basin_volumes_Å3": {"Ti": 9.6, "V": 10.8, "Mo": 18.6, "Co": 15.3}}, "structure": {"cell": {"a": 6.013}, "sites": [["Ti", "4a", 0, 0, 0], ["V", "4b", 0.5, 0.5, 0.5], ["Mo", "4c", 0.25, 0.25, 0.25], ["Co", "4d", 0.75, 0.75, 0.75]], "relaxed_in": "r²SCAN", "starting_structure": "a calculated one from the Alexandria database"}, "ground_state": {"method": "r²SCAN", "program": "our DFT code", "energy_above_hull_meV_per_atom": 102, "magnetic_order": "antiferromagnetic"}, "run_times": {"this_property": ["Our DFT code, r²SCAN single point with Bader charges (8 atoms, 768 k-points, spin-polarised): 3.2 min on 4 vCPUs (Intel Xeon)."]}}